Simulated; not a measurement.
{"formula": "Sr2TbCu2GaO7", "space_group": "Ima2", "property": "lattice thermal conductivity", "of": {"temperature_K": 300}, "method": {"name": "the phonons' Boltzmann equation with three-phonon, four-phonon and isotope scattering but none by spins, and wave-like tunnelling between branches, on forces from r²SCAN", "program": "Our DFT code, phono3py 4.13 and FourPhonon 1.3, with our own scripts for the force constants", "known_error": "In our test of r²SCAN near 300 K on 44 crystals that are bonded in three dimensions, it lay typically 13% above single crystals' measured values and 50% above polycrystals', and one in ten was off by a factor of 2. None of those was a metal or a magnet, or held hydrogen."}, "notes": ["The crystal is taken as perfectly ordered, and any mixing of its elements on one kind of site, as in a solid solution, would usually lower the conductivity, and greatly if their masses differ widely.", "The conductivity is a mean over directions, for the perfect lattice as it is at 0 K, whether or not that survives to this temperature.", "The force constants were fitted to the forces in 70 randomly displaced supercells, with Born charges found by perturbation theory in our DFT code with PBEsol+U, on the crystal as relaxed in that, with a U of 7 eV on Cu.", "The forces are those of the antiferromagnetic state that was calculated, at 0 K. Heat that the spins carry is left out, and so is their scattering of phonons. That scattering would lower the lattice's part, above all where the spins are disordered. In our test at 300 K, MnF₂, MnO and MnTe, and NiO and Fe₂O₃ with a U, came out at 0.7 to 1.4 times their measured conductivities, but Cr₂O₃ at 3.4 times.", "The strongest bonds set the cubic forces' share, which says little of a loosely held atom.", "The carriers' medians are weighted by the heat that each mode carries, and that of the free path needn't be the product of the other two. These medians follow whichever modes still carry the heat, so more scattering can raise them.", "Branches are counted from the lowest at each wavevector.", "The phonons' mesh has 294 wavevectors, and a listed mode's share of the heat is that of all its equivalent wavevectors together. The modes nearest Γ also stand for the longer waves that the mesh misses, so their shares, and those of the lowest frequencies, depend on the mesh.", "Tunnelling between branches is in the conductivity, and is left out of the shares of the heat and of the medians.", "The 4f levels of Tb, which scatter phonons and hold heat in a real crystal, are left out.", "The heat capacity and the diffusivity too are the vibrations' alone.", "Wavevectors q are in the reciprocal axes of the conventional cell. After ≡ comes the shortest equivalent one.", "Our tests of these vibrations against measurement had no crystal with a partly filled 4f shell in the core.", "The remaining notes are on the crystal's structure and ground state.", "Tb is calculated as trivalent, with its 4f electrons held in the core, so their moment and levels are left out. Its PAW file is pslibrary's, regenerated with an added f projector that was set by agreement with VASP.", "Tb's filled 4f level can really lie above the anions' bands, and narrow the gap greatly.", "r²SCAN can choose the wrong magnetic order, or give one to a crystal that really has none."], "caution": "The crystal's structure or ground state is in some doubt; see the notes after the results.", "structure": {"cell": {"a": 22.905, "b": 5.469, "c": 5.374}, "sites": [["Sr", "8c", 0.151, 0.0155, 0], ["Tb", "4a", 0, 0, 0.0025], ["Cu", "8c", 0.0715, 0.5007, 0.0029], ["Ga", "4b", 0.25, 0.57, 0.9603], ["O", "4b", 0.25, 0.6176, 0.6104], ["O", "8c", 0.0624, 0.2473, 0.2503], ["O", "8c", 0.0647, 0.7518, 0.7548], ["O", "8c", 0.1761, 0.042, 0.5244]], "relaxed_in": "r²SCAN", "starting_structure": "a calculated one from the Materials Project"}, "values": {"conductivity_W_per_m_K": 3.2, "conductivity_by_axis_W_per_m_K": {"a": 2.2, "b": 3.3, "c": 4.0}, "isotopically_pure_conductivity_W_per_m_K": 3.2, "conductivity_in_100_nm_grains_W_per_m_K": 2.6, "conductivity_by_axis_within_one_100_nm_grain_W_per_m_K": {"a": 1.6, "b": 2.9, "c": 3.4}, "frequency_below_which_heat_is_carried_in_100_nm_grains_cm-1": {"50%": 76, "90%": 389}, "percent_of_heat_by_the_lowest_three_branches_in_100_nm_grains": 45, "lattice_thermal_diffusivity_mm2_per_s": 1.2, "isochoric_heat_capacity_MJ_per_m3_K": 2.64, "heat_carriers": {"median_free_path_nm": 14, "median_speed_km_per_s": 2.6, "median_lifetime_ps": 5.4, "percent_of_heat_capacity_that_carries_half_the_heat": 1.1}, "frequency_below_which_heat_is_carried_cm-1": {"50%": 63, "90%": 312}, "percent_of_heat_by_frequency_cm-1": {"0 to 100": 68, "100 to 200": 13, "200 to 300": 9, "300 to 400": 3, "400 to 500": 2, "500 to 600": 4, "over 600": 1}, "percent_of_heat_by_branch": {"1": 17, "2": 21, "3": 17, "4": 4, "5": 6, "6": 1, "7 to 78": 34}, "modes_that_carry_the_most_heat": [{"branch": 3, "at": "q = (1/3, 0, 0)", "equivalent_wavevectors": 2, "frequency_cm-1": 26, "speed_km_per_s": 5.2, "lifetime_ps": 44, "percent_of_heat": 3.7}, {"branch": 3, "at": "q = (1/3, 0, 1/7)", "equivalent_wavevectors": 4, "frequency_cm-1": 58, "speed_km_per_s": 5.2, "lifetime_ps": 9.3, "percent_of_heat": 2.9}, {"branch": 2, "at": "q = (1/3, 0, 0)", "equivalent_wavevectors": 2, "frequency_cm-1": 15, "speed_km_per_s": 3.0, "lifetime_ps": 78, "percent_of_heat": 2.2}, {"branch": 3, "at": "q = (0, 0, 1/7)", "equivalent_wavevectors": 2, "frequency_cm-1": 54, "speed_km_per_s": 5.4, "lifetime_ps": 10, "percent_of_heat": 2.1}, {"branch": 2, "at": "q = (1/3, 1/7, 1/7)", "equivalent_wavevectors": 8, "frequency_cm-1": 43, "speed_km_per_s": 2.8, "lifetime_ps": 14, "percent_of_heat": 2.0}, {"branch": 2, "at": "q = (1/3, 0, 1/7)", "equivalent_wavevectors": 4, "frequency_cm-1": 32, "speed_km_per_s": 3.1, "lifetime_ps": 17, "percent_of_heat": 1.9}, {"branch": 1, "at": "q = (1/3, 0, 0)", "equivalent_wavevectors": 2, "frequency_cm-1": 14, "speed_km_per_s": 2.8, "lifetime_ps": 79, "percent_of_heat": 1.9}, {"branch": 2, "at": "q = (1/3, 1/7, 0)", "equivalent_wavevectors": 4, "frequency_cm-1": 32, "speed_km_per_s": 3.2, "lifetime_ps": 17, "percent_of_heat": 1.9}], "heat_capacity_weighted_anharmonic_linewidth_percent_of_frequency": 3.1, "cubic_forces_at_classical_thermal_displacements_percent_of_harmonic": 19, "four_phonon_percent_of_heat_carrying_phonons_scattering": 8, "tunnelling_percent_of_conductivity": 19}, "ground_state": {"method": "r²SCAN", "program": "our DFT code", "energy_above_hull_meV_per_atom": 0, "magnetic_order_without_4f_moments": "antiferromagnetic"}, "notes_on_the_results": {"notes": ["The conductivity would be 8% higher without four-phonon scattering, and unchanged in the relaxation-time approximation.", "Our own correction for the longest sound waves, which phono3py's mesh samples poorly, gives 9% of the conductivity.", "The grains' walls are taken to scatter every phonon. The conductivity in grains includes 0.61 W/(m K) of tunnelling, which was calculated again with the walls' scattering added to the modes' widths. The values by axis within one grain include tunnelling.", "Tunnelling isn't calculated again for the mean values without four-phonon scattering and with one isotope of each element, but is held at 0.60 W/(m K).", "By the fitted force constants, the lowest optical mode at Γ is 73 cm⁻¹, moving the atoms mostly along b, with 42% of its kinetic energy on Tb, 25% on Sr, 16% on Ga and 11% on O; and the lowest mode of the waves that double the cell, at the zone-boundary point q = (0, 0, 1) ≡ (1, 0, 0), is 36 cm⁻¹, moving the atoms mostly along c, with 43% of its kinetic energy on Tb, 25% on Cu, 18% on Sr and 14% on O. Under 40 cm⁻¹ the fit can be off by tens of cm⁻¹, and can hide a weak instability. A mode can be low because its atoms are heavy, so these shares needn't show which atom is held most loosely.", "A separate calculation of its harmonic spectrum, by frozen waves, found no imaginary mode at its own wavevectors.", "The remaining notes are on the crystal's structure and ground state.", "Without a U, the gap in r²SCAN of a compound with moments on an open d shell can be several times too narrow."]}, "run_times": {"this_property": ["Drawing of randomly displaced supercells: 3 s on 4 vCPUs (AMD EPYC).", "Our DFT code, r²SCAN single point, 74 runs (spin-polarised): from 28 s (130 atoms, 3 k-points) to 5.3 min (130 atoms, 20 k-points) on 16 vCPUs, summing to 2.2 h.", "Our DFT code, PBEsol+U single point, 2 runs (26 atoms, 25 k-points, spin-polarised): 47 s to 2.5 min each on 4 vCPUs.", "Our DFT code, PBEsol+U single point (26 atoms, 147 k-points, spin-polarised): 2.5 min on 16 vCPUs (Intel Xeon).", "Our DFT code, PBEsol+U search for the lowest filling of the orbitals (26 atoms, 9 k-points, spin-polarised, light settings): 2.3 min on 4 vCPUs (Intel Xeon).", "Our DFT code, PBEsol+U relaxation (26 atoms, 25 k-points, spin-polarised, 8 steps): 2.7 min on 16 vCPUs (Intel Xeon).", "Our DFT code, PBEsol+U single point with band energies, 3 runs (26 atoms, 147 k-points, spin-polarised): from 89 s (bands at 46 k-points) to 5.4 min (bands at 155 k-points) on 16 vCPUs, summing to 9.9 min.", "Our DFT code, PBEsol+U DFPT permittivity and Born charges with their ground state (26 atoms, 64 k-points, spin-polarised): 29 min on 32 vCPUs (Intel Xeon).", "phono3py and FourPhonon, phonon Boltzmann transport with three-phonon scattering and randomly sampled four-phonon processes, after a fit of force constants to given forces (26 atoms, 294 three-phonon q-points): 7.1 min on 16 vCPUs (Intel Xeon).", "Together these used 57 vCPU-hours."]}}